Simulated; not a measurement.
{"material": "amorphous SiO₂/largely crystalline HfO₂ with an oxide layer of 75% Cs and 25% Mg", "family": "dipole layers between amorphous silica and largely crystalline hafnia", "design": {"dopant": "Cs", "codopant": "Mg", "share": 25}, "added_cations_1e14_per_cm2": {"Cs": 5.44, "Mg": 1.81}, "method": "Learned potentials made this structure. NEP89 quenched the two films, and PET-MAD relaxed them, and then, with every mass set to 25 u, melted the middle of the stack at 5000 K, held it at 3200 K for 4.5 ps, cooled it to 1400 K in 9 ps and then to 100 K, and relaxed it. r²SCAN at 500 eV (PAW, Γ point, dipole correction) then relaxed it for up to 12 steps, towards 0.12 eV/Å. Atoms tagged 0 stayed where the potentials put them, and those tagged 2 moved as one body. The undoped stacks' and crystalline oxides' values were calculated beforehand in the DFT code, with the same PAW files. A threshold shift is the vacuum step of a blank, which is the same stack with a layer of HfO₂, less this stack's.", "check_against_measurements": "This method missed its check: for six elements, differences between mean shifts were 0.32 V off, where 0.25 was allowed and predicting no change gives 0.44. That supports a large change's direction, and not its size. The other quantities are unchecked. No measured shift was compared for Cs.", "limits": "There is no silicon channel, gate metal or fixed charge, and the layer was put at the interface by hand. The potentials have no explicit long-range electrostatics. PET-MAD's energies favour large dipoles more than r²SCAN's do, so it probably exaggerates differences between layers. The slab's free faces can set its gap. The melt's height is fixed by an assumed volume for each oxide, which the added thickness mostly repeats.", "note": "This is one small glass. Its step scatters from glass to glass by 0.6 to 1.2 V, depending on the layer, so only the mean of many is a prediction. A state's shares are as the DFT code divides it among the atoms, and another division would give other shares.", "zero_of_the_shifts": "The blank only adds HfO₂ to HfO₂, which should shift nothing, yet its vacuum step lies 0.26 ± 0.05 V from that of the stack with no layer, for an unknown cause. So the zero of these shifts is unsure by about that much, and those from the blank were mostly more negative than the measured ones.", "threshold_shift_of_all_cells_V": {"mean": -1.752, "standard_error": 0.116, "cells": 122, "mean_from_the_stack_with_no_layer": -1.481}, "r2SCAN": {"vacuum_step_hafnia_less_silica_eV": -0.702, "slab_gap_eV": 3.599, "highest_filled_state_shares": {"Si": 0.0, "O": 0.93, "Hf": 0.03, "Mg": 0.02, "Cs": 0.02}, "lowest_empty_state_shares": {"Si": 0.0, "O": 0.43, "Hf": 0.56, "Mg": 0.0, "Cs": 0.0}, "threshold_shift_V": -0.565, "largest_force_left_eV_per_angstrom": 0.07, "dopants": {"Cs": {"effective_coordination_number": 5.39, "oxygen_bond_angstrom": 3.046, "share_of_its_oxygens_on_Si": 0.42, "share_of_its_oxygens_on_Hf": 0.65}, "Mg": {"effective_coordination_number": 4.36, "oxygen_bond_angstrom": 2.005, "share_of_its_oxygens_on_Si": 0.11, "share_of_its_oxygens_on_Hf": 0.89}}, "Si_O_Si_bridges": 46, "oxygens_on_one_Si": 4, "O_O_bonds": 0}, "structure_from_the_learned_potentials": {"cell_angstrom": [10.5, 10.5, 30.0], "elements": "Si O Si O O O O O O Si O O Si O O O Si O O O Si O O O Si O O O O O Si O Si Si Si Si Si Si O O O O O Si Si O O O Si O O Si O Si Si O O Si O Si O O O O Si O O O O O Si O O O O Hf O O O O Hf O O Hf O Hf Hf O O O O O Hf O Hf O Hf O Hf Hf Hf O Hf O Hf O Hf O Hf O O Hf O O Hf O Hf O O O O O O Hf Hf Hf Hf O O O O Hf O O O O O O O O O Hf O O Mg O Cs Mg Cs O Cs O Cs O Cs O Cs", "tags": "1101011001111011100000001111101011110001110010010010100110011011100100011222211212221212111121121112121222112221121122111211122112222222111122121111111111111", "positions_angstrom": [[8.896, 4.047, 12.899], [10.063, 10.458, 10.893], [9.562, 9.841, 6.613], [9.109, 4.298, 14.468], [8.583, 8.67, 6.005], [10.266, 3.191, 12.268], [2.183, 1.853, 12.103], [3.155, 3.699, 8.168], [9.185, 4.072, 5.908], [3.461, 5.399, 11.609], [3.278, 0.518, 10.055], [10.041, 7.956, 11.857], [7.998, 8.37, 9.656], [2.905, 9.26, 7.9], [4.112, 8.567, 10.23], [6.042, 3.278, 10.184], [2.949, 9.481, 9.513], [1.441, 1.63, 7.603], [7.373, 2.01, 6.087], [2.531, 6.176, 7.618], [7.741, 3.559, 6.539], [5.068, 5.57, 7.897], [2.299, 7.861, 5.677], [6.284, 1.317, 8.359], [3.505, 0.962, 11.632], [1.278, 3.04, 9.941], [9.61, 8.364, 9.362], [4.782, 4.557, 12.109], [8.196, 0.566, 12.63], [8.574, 0.166, 7.63], [6.285, 7.626, 13.886], [7.752, 3.458, 8.194], [4.129, 8.426, 11.853], [7.079, 2.446, 9.26], [5.801, 3.303, 11.782], [8.464, 0.438, 11.099], [7.122, 0.737, 7.102], [2.515, 6.272, 6.0], [0.587, 4.054, 7.623], [3.555, 9.944, 12.382], [4.852, 1.888, 12.028], [3.487, 5.57, 10.015], [2.121, 0.061, 5.699], [1.067, 1.28, 6.034], [8.67, 7.012, 12.047], [4.037, 5.784, 5.523], [10.129, 0.573, 5.7], [1.574, 8.931, 10.226], [3.575, 5.255, 8.452], [0.416, 9.106, 7.124], [9.056, 5.453, 12.086], [7.108, 8.424, 6.704], [7.276, 3.468, 12.554], [5.492, 5.781, 6.337], [1.964, 9.177, 6.574], [7.575, 9.776, 10.32], [5.551, 8.279, 12.571], [1.657, 3.068, 8.34], [7.347, 8.009, 8.263], [1.267, 3.16, 11.568], [7.719, 7.205, 10.747], [6.373, 9.893, 6.544], [3.376, 6.957, 12.207], [2.124, 4.524, 12.029], [0.002, 8.93, 10.575], [0.985, 2.749, 5.325], [1.237, 5.369, 5.452], [8.206, 1.791, 10.207], [6.233, 7.219, 6.071], [6.572, 4.59, 6.011], [0.334, 4.105, 6.022], [7.858, 7.437, 13.39], [0.1, 5.259, 17.24], [2.352, 8.078, 22.854], [0.589, 3.144, 24.669], [4.101, 6.964, 23.141], [5.847, 5.558, 22.655], [6.112, 8.61, 15.183], [6.85, 9.721, 20.065], [7.605, 0.338, 24.606], [5.862, 8.014, 20.239], [4.097, 3.148, 24.668], [0.596, 0.335, 24.612], [4.095, 1.713, 23.143], [9.356, 1.911, 18.894], [0.601, 6.961, 23.148], [9.298, 3.016, 20.536], [7.593, 3.147, 24.665], [7.305, 2.063, 21.048], [0.652, 7.13, 21.034], [2.386, 7.231, 18.95], [7.984, 4.384, 20.075], [9.343, 4.297, 24.242], [5.263, 7.871, 18.315], [5.58, 0.746, 20.411], [2.339, 0.301, 22.657], [2.512, 8.398, 20.619], [10.223, 7.743, 15.713], [2.389, 3.079, 20.268], [2.343, 4.296, 24.242], [9.502, 8.336, 20.569], [5.845, 2.829, 22.847], [9.695, 8.818, 17.25], [4.093, 5.588, 24.609], [0.591, 1.711, 23.14], [4.107, 8.396, 24.669], [0.69, 5.818, 18.99], [3.949, 1.789, 21.062], [5.846, 4.298, 24.236], [7.601, 8.397, 24.667], [5.852, 8.081, 22.846], [4.05, 5.836, 18.965], [0.613, 1.874, 21.019], [9.344, 5.557, 22.662], [6.204, 4.337, 20.904], [9.791, 7.392, 18.824], [9.354, 9.549, 24.238], [9.354, 8.079, 22.854], [4.081, 7.041, 21.029], [2.407, 4.623, 18.836], [7.724, 7.43, 21.057], [0.606, 8.394, 24.675], [8.219, 9.995, 16.838], [5.977, 7.022, 16.552], [0.46, 0.606, 19.228], [7.596, 1.713, 23.136], [5.854, 9.546, 24.238], [0.382, 4.254, 20.242], [4.203, 9.537, 20.328], [5.848, 0.304, 22.655], [7.592, 5.59, 24.614], [7.601, 6.964, 23.142], [4.098, 0.338, 24.611], [2.342, 2.825, 22.857], [9.35, 0.304, 22.651], [2.337, 5.553, 22.659], [4.384, 4.064, 20.146], [5.982, 1.292, 18.61], [7.74, 6.434, 16.756], [4.649, 5.564, 17.122], [0.595, 5.586, 24.619], [2.352, 9.546, 24.243], [9.281, 9.847, 19.313], [9.343, 2.831, 22.849], [9.37, 5.958, 15.814], [5.977, 5.94, 19.769], [0.806, 2.791, 16.249], [7.757, 0.337, 18.538], [3.773, 10.253, 17.271], [0.963, 9.613, 20.478], [7.187, 3.624, 17.194], [0.688, 10.179, 17.434], [6.533, 0.836, 14.679], [5.648, 6.304, 14.55], [2.382, 6.283, 15.171], [2.09, 1.809, 18.835], [0.063, 10.17, 13.952]]}, "structure_after_r2SCAN": {"cell_angstrom": [10.5, 10.5, 30.0], "elements": "Si O Si O O O O O O Si O O Si O O O Si O O O Si O O O Si O O O O O Si O Si Si Si Si Si Si O O O O O Si Si O O O Si O O Si O Si Si O O Si O Si O O O O Si O O O O O Si O O O O Hf O O O O Hf O O Hf O Hf Hf O O O O O Hf O Hf O Hf O Hf Hf Hf O Hf O Hf O Hf O Hf O O Hf O O Hf O Hf O O O O O O Hf Hf Hf Hf O O O O Hf O O O O O O O O O Hf O O Mg O Cs Mg Cs O Cs O Cs O Cs O Cs", "tags": "1101011001111011100000001111101011110001110010010010100110011011100100011222211212221212111121121112121222112221121122111211122112222222111122121111111111111", "positions_angstrom": [[8.869, 3.875, 12.808], [10.073, 10.414, 10.901], [9.562, 9.841, 6.613], [9.091, 3.875, 14.378], [8.583, 8.67, 6.005], [10.244, 3.1, 12.117], [2.193, 1.791, 12.088], [3.155, 3.699, 8.168], [9.185, 4.072, 5.908], [3.424, 5.344, 11.593], [3.313, 0.477, 10.045], [10.139, 7.861, 11.785], [8.04, 8.32, 9.651], [2.905, 9.26, 7.9], [4.13, 8.515, 10.212], [6.004, 3.239, 10.145], [2.975, 9.449, 9.509], [1.441, 1.63, 7.603], [7.373, 2.01, 6.087], [2.531, 6.176, 7.618], [7.741, 3.559, 6.539], [5.068, 5.57, 7.897], [2.299, 7.861, 5.677], [6.284, 1.317, 8.359], [3.516, 0.901, 11.622], [1.307, 2.99, 9.921], [9.639, 8.375, 9.318], [4.733, 4.484, 12.066], [8.193, 0.611, 12.599], [8.574, 0.166, 7.63], [6.387, 7.406, 13.753], [7.752, 3.458, 8.194], [4.135, 8.351, 11.834], [7.08, 2.434, 9.253], [5.769, 3.248, 11.743], [8.482, 0.409, 11.082], [7.122, 0.737, 7.102], [2.515, 6.272, 6.0], [0.587, 4.054, 7.623], [3.59, 9.88, 12.373], [4.853, 1.823, 12.007], [3.458, 5.561, 10.008], [2.121, 0.061, 5.699], [1.067, 1.28, 6.034], [8.765, 6.952, 12.021], [4.037, 5.784, 5.523], [10.129, 0.573, 5.7], [1.603, 8.916, 10.21], [3.575, 5.255, 8.452], [0.416, 9.106, 7.124], [9.064, 5.386, 12.2], [7.108, 8.424, 6.704], [7.255, 3.398, 12.442], [5.492, 5.781, 6.337], [1.964, 9.177, 6.574], [7.601, 9.706, 10.351], [5.554, 8.143, 12.542], [1.657, 3.068, 8.34], [7.347, 8.009, 8.263], [1.268, 3.088, 11.537], [7.834, 7.095, 10.69], [6.373, 9.893, 6.544], [3.351, 6.901, 12.196], [2.096, 4.462, 12.01], [0.035, 8.899, 10.551], [0.985, 2.749, 5.325], [1.237, 5.369, 5.452], [8.215, 1.744, 10.159], [6.233, 7.219, 6.071], [6.572, 4.59, 6.011], [0.334, 4.105, 6.022], [7.954, 7.585, 13.278], [0.447, 4.55, 16.883], [2.693, 7.2, 22.451], [0.93, 2.266, 24.266], [4.442, 6.086, 22.738], [6.188, 4.68, 22.252], [5.996, 8.132, 15.169], [7.082, 8.886, 19.478], [7.946, -0.541, 24.203], [6.176, 7.195, 19.897], [4.438, 2.27, 24.264], [0.937, -0.543, 24.209], [4.436, 0.835, 22.739], [9.683, 1.131, 18.497], [0.942, 6.083, 22.744], [9.661, 2.171, 20.182], [7.934, 2.269, 24.262], [7.702, 1.104, 20.655], [0.997, 6.295, 20.648], [2.712, 6.413, 18.565], [8.314, 3.531, 19.784], [9.685, 3.419, 23.839], [5.444, 7.019, 17.994], [5.935, -0.063, 20.013], [2.681, -0.577, 22.254], [2.839, 7.579, 20.261], [10.458, 7.105, 15.292], [2.713, 2.239, 19.869], [2.684, 3.418, 23.839], [9.854, 7.554, 20.189], [6.186, 1.951, 22.444], [9.779, 7.994, 16.878], [4.435, 4.71, 24.205], [0.932, 0.833, 22.737], [4.449, 7.518, 24.266], [1.036, 5.04, 18.667], [4.28, 0.96, 20.653], [6.187, 3.42, 23.833], [7.942, 7.519, 24.264], [6.193, 7.203, 22.442], [4.385, 5.027, 18.58], [0.951, 1.02, 20.616], [9.685, 4.679, 22.258], [6.497, 3.506, 20.504], [10.134, 6.602, 18.483], [9.695, 8.671, 23.835], [9.696, 7.201, 22.45], [4.387, 6.17, 20.627], [2.731, 3.81, 18.428], [8.053, 6.674, 20.668], [0.947, 7.516, 24.271], [8.509, 9.388, 16.422], [6.277, 6.337, 16.261], [0.749, -0.228, 18.764], [7.938, 0.835, 22.733], [6.195, 8.668, 23.834], [0.729, 3.423, 19.863], [4.527, 8.699, 20.033], [6.19, -0.574, 22.252], [7.933, 4.711, 24.211], [7.942, 6.086, 22.738], [4.439, -0.541, 24.207], [2.683, 1.947, 22.454], [9.691, -0.574, 22.248], [2.679, 4.675, 22.256], [4.685, 3.253, 19.744], [6.304, 0.644, 18.259], [8.158, 6.191, 16.554], [5.086, 4.743, 16.745], [0.936, 4.708, 24.216], [2.694, 8.668, 23.839], [9.538, 9.068, 18.954], [9.684, 1.953, 22.446], [9.675, 5.33, 15.579], [6.326, 5.115, 19.392], [1.96, 2.442, 15.901], [8.087, -0.328, 18.154], [4.019, 9.462, 17.012], [1.291, 8.779, 20.018], [7.74, 3.006, 16.943], [0.936, 9.272, 17.052], [6.482, 0.432, 14.596], [6.088, 5.889, 14.196], [2.611, 6.329, 15.173], [2.392, 1.005, 18.412], [-0.074, 10.006, 14.041]]}, "run_times": ["melt and quench of 2 cells with the learned potential PET-MAD, 64 runs (157 atoms): 2,923 to 5,324 s each on 4 vCPUs (AMD EPYC, Intel Xeon).", "r²SCAN relaxation, 126 runs (157 atoms): 111 to 1,093 s each on 16 vCPUs (AMD EPYC, Intel Xeon).", "HSE06 single point, 4 runs (157 atoms): 379 to 848 s each on 16 vCPUs (AMD EPYC, Intel Xeon)."]}